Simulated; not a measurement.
{"formula": "TbRu3B2", "space_group": "P6/mmm", "property": "electron–phonon coupling and superconductivity", "method": {"name": "Harmonic phonons and their coupling to the electrons by linear response in r²SCAN, without spin–orbit coupling, and then the isotropic Eliashberg equations, with an assumed μ* of 0.13, the conventional value (arXiv:cond-mat/9604124), which we take at the phonons' root mean square energy", "program": "our DFT code", "known_error": "In our tests on 39 superconductors it gave 0.3 to 5.5 times the measured transition temperature, and typically 1.3 times, on 20 its λ was typically 1.5 times the value inferred from experiment, and a few metals that hardly superconduct, or don't, got transitions of up to 12 K, but no crystal in those tests has 4f moments."}, "notes": ["The mesh of phonons stands for a supercell 12 Å wide. The electrons' smearing of 0.4 eV, with which the phonons were calculated, can hide a weak charge-density wave. For the sums over the Fermi surface, the phonons and their coupling were interpolated onto a much denser mesh.", "The 4f moments of Tb, which would break the pairs and could remove any transition, are left out.", "Our own script gets the gap at 0 K, which is Δ and not 2Δ, from the isotropic transition by Mitrović's fit, the coherence length from that gap, and the penetration depth from λ and the plasma energy, as means over directions for a crystal without defects.", "The remaining notes are on the crystal's structure and ground state.", "Tb is calculated as trivalent, with its 4f electrons held in the core, so their moment and levels are left out. Its PAW file is pslibrary's, regenerated with an added f projector that was set by agreement with VASP."], "caution": "Some of these results are doubtful; see the notes after them.", "structure": {"cell": {"a": 5.478, "c": 3.018}, "sites": [["Tb", "1a", 0, 0, 0], ["Ru", "3g", 0.5, 0, 0.5], ["B", "2c", "1/3", "2/3", 0]], "relaxed_in": "r²SCAN", "starting_structure": "a measured one from the Crystallography Open Database"}, "values": {"electron_phonon_coupling_lambda": 0.68, "lambda_by_the_element_that_moves": {"Tb": 0.23, "Ru": 0.38, "B": 0.07}, "three_lowest_branches_share_of_lambda_percent": 44, "most_strongly_coupled_share_of_the_zone_that_gives_half_of_lambda_percent": 41, "superconducting_temperature_without_4f_moments_K": 3.2, "superconducting_temperature_at_other_mu_star_without_4f_moments_K": {"0.10": 4.5, "0.16": 2.2}, "superconducting_temperature_anisotropic_without_4f_moments_K": 4.8, "superconducting_temperature_by_mcmillans_formula_without_4f_moments_K": 3.8, "superconducting_temperature_by_allen_and_dynes_formula_without_4f_moments_K": 3.9, "superconducting_gap_without_4f_moments_meV": 0.5, "gap_spread_without_4f_moments_percent": 110, "london_penetration_depth_without_4f_moments_nm": 56, "coherence_length_without_4f_moments_nm": 110, "sommerfeld_coefficient_with_phonon_enhancement_mJ_per_K2_per_mol_of_formula_units": 14, "states_of_both_spins_at_fermi_level_per_eV_per_atom": 0.58, "plasma_energy_eV": 4.6, "root_mean_square_fermi_speed_1e6_m_per_s": 0.43, "coupling_weighted_logarithmic_mean_phonon_energy_meV": 14, "coupling_weighted_root_mean_square_phonon_energy_meV": 24, "lambda_times_mean_square_phonon_energy_meV2": 390, "phonon_energy_below_which_half_of_lambda_lies_meV": 16, "highest_phonon_energy_meV": 87}, "ground_state": {"method": "r²SCAN", "program": "our DFT code", "energy_above_hull_meV_per_atom": 3, "magnetic_order_without_4f_moments": "none"}, "notes_on_the_results": {"notes": ["The anisotropic transition temperature is from equations that let the gap vary over the Fermi surface, and follow the density of states away from the Fermi level. At a quarter of that temperature, the middle 90% of the states at the Fermi level have gaps of 0.25 to 0.90 meV, a spread of 109% of their mean.", "With an eighth of the points on the mesh for the Fermi surface, λ comes out within 1%, and the transition within 0.1 K. The full mesh's density of states is within 3% of the converged one. The phonons' own mesh wasn't refined. At q = (0.5, 0, 0) and q = (0.5, 0, 0.5) in the reciprocal axes of the cell that is given, where a distortion would double the primitive cell, the phonons are merely interpolated, so an instability there could be missed."]}, "run_times": {"this_property": ["Our DFT code, r²SCAN single point, 2 runs (6 atoms): 8 s (200 k-points) and 10 s (1,296 k-points) on 4 vCPUs.", "Our DFT code, r²SCAN relaxation (6 atoms, 588 k-points, 5 steps): 11 s on 4 vCPUs (Intel Xeon).", "Our DFT code, r²SCAN DFPT electron–phonon coupling with its ground state, Boltzmann resistivity and Eliashberg equations (6 atoms, 972 k-points, 36-point q-mesh, 18,432-point fine k- and q-mesh): 11 min on 60 vCPUs (Intel Xeon).", "Together these used 11 vCPU-hours."]}}